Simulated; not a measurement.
{"formula": "La2ScRh3As4", "space_group": "P-4m2", "property": "optical response and colour of a metal", "method": {"name": "r²SCAN", "program": "dft", "known_error": "In our tests on 21 metals, its reflectance near 633 nm missed the measured one by 4 percentage points in the median, but by 19 to 28 in copper, TiN and AuAl₂, and in an earlier test by 38 in VN."}, "notes": ["The spectrum is that of independent particles, without local fields or spin–orbit coupling. The free electrons' damping isn't calculated, but taken as 0.1 eV. The transitions between bands are smeared by 0.1 eV, and their lifetimes, which would smooth peaks and dips, are left out.", "A reflectance is a flat surface's at normal incidence, and the colour is that of its mirror reflection in daylight. They and ε are means over polarisations. The film is free-standing and has that mean ε, and the sunlight is AM1.5G. The sphere is far smaller than the wavelength, and a value for a range is a mean over photon energy.", "r²SCAN misplaces the f levels of La, so the transitions from or to them are unreliable.", "The lowest plasmon is taken as the first energy at which ε₁ rises through zero with an ε₂ under 2, or under 5 if that zero is sharp. The strongest peak of energy loss can lie far higher. Over 8 eV ε₁ often grazes zero, so the plasmon can be many eV wide, and another zero could have counted. Its energy hasn't been tested against measurement."], "values": {"unscreened_plasma_energy_of_free_electrons_eV": 3.27, "least_unscreened_plasma_energy_over_polarisations_eV": 1.79, "polarisation_of_plasmon_and_onset": "across c", "lowest_plasmon_eV": 16.25, "interband_onset_eV": null, "reflectance_percent": {"450 nm": 42, "550 nm": 41, "633 nm": 40, "650 nm": 41}, "permittivity_at_633_nm": {"ε1": 5.6, "ε2": 12}, "interband_ε2": {"0.5 eV": 50, "0.75 eV": 22, "1 eV": 15, "1.25 eV": 15, "1.5 eV": 13, "2 eV": 12, "3 eV": 11, "5 eV": 9.6}, "colour_CIELAB": {"L*": 70, "a*": 0, "b*": -1, "C*": 1}, "sunlight_absorbed_by_an_opaque_piece_percent": 52, "daylight_through_a_10_nm_film_percent": 33, "width_of_hyperbolic_range_eV": 0.0, "absorption_of_a_small_sphere_in_water_um2_per_um3": {"400 to 700 nm": 15, "700 to 1350 nm": 8.0}, "mean_interband_ε2_from_800_to_2500_nm": 20}, "structure": {"cell": {"a": 4.339, "c": 10.478}, "sites": [["La", "2g", 0, 0.5, 0.2713], ["Sc", "1a", 0, 0, 0], ["Rh", "1b", 0.5, 0.5, 0], ["Rh", "2g", 0, 0.5, 0.6095], ["As", "1c", 0.5, 0.5, 0.5], ["As", "1d", 0, 0, 0.5], ["As", "2g", 0, 0.5, 0.8513]], "relaxed_in": "r²SCAN", "starting_structure": "a calculated one from the Alexandria database"}, "ground_state": {"method": "r²SCAN", "program": "dft", "energy_above_hull_meV_per_atom": 105, "magnetic_order": "none"}, "notes_on_the_results": {"notes": ["The free electrons' plasma energy is 3.27 eV (3.8 across c and 1.8 along c). The plasmon is given for light polarised across c, where the crystal conducts best. That polarisation's ε₁ first rises through zero at 1.49 eV, but with an ε₂ of 14 that is too damped to count as a plasmon. The lowest zero that is sharp, or has little loss, is the plasmon at 16.25 eV.", "For light polarised across c, the ε₂ of the transitions between bands is already over 1 at 0.3 eV, the lowest energy that is looked at, so no onset is given. A clear window, in which it stays under 1 just above the plasmon, is looked for only where the plasmon lies under 5 eV.", "At 633 nm, depending on the polarisation, it reflects 39% across c and 44% along c, a contrast of 5 points.", "The absorption of a small sphere of it in water has no strong, clear peak between 0.5 and 5 eV, but rises to 49 μm² per μm³ by 5 eV. The sphere's plasmon needs ε₁ near −3.5 and a small ε₂.", "From 5.10 eV to 6.01 eV, ε₁ is negative for one polarisation and positive for another, and that is the widest of several such stretches. But to count as hyperbolic it has to be larger in size than ε₂ in both, and no such range is 0.05 eV wide. Within that stretch it comes nearest at 5.64 eV, where ε is 1.9 + 8.1i across c and −1.2 + 7.5i along c."]}, "run_times": {"this_property": ["r²SCAN single point with independent-particle optics (10 atoms, 294 k-points, 147-point k-mesh for the optics, 175 bands, k·p interpolation between the k-points): 1.9 min on 4 vCPUs (AMD EPYC)."]}}